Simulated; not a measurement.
{"formula": "MgPt3(SO4)6", "space_group": "R3", "property": "piezoelectric response", "method": {"name": "r²SCAN, from the Berry phases and stresses of strained cells, the Born charges and the vibrations at Γ, at 0 K, with those charges from Berry phases, and with the electronic permittivity in HSE06, in its magnetic order", "program": "dft", "known_error": "In our tests of r²SCAN on three crystals like wurtzite, d₃₃ was 2 to 20% from the measured one, and a soft crystal's coefficients, or those whose electrons' and atoms' parts largely cancel, can be much further off; none of those tests was on a magnet."}, "notes": ["Perturbation theory here doesn't take r²SCAN with spin, so the electronic permittivity, on which k² and g rest in part, is HSE06's. In our tests HSE06's electronic permittivity was 5% below the measured one in MnO, and 7 to 25% below PBEsol+U's in four oxides.", "The coefficients are the independent ones of one domain, in Voigt's notation, with x along a and y in the plane of a and b. e is for a held strain, and d for a free crystal. Both change sign in the inverted crystal.", "The values leave out spin–orbit coupling.", "The remaining notes are on the crystal's structure and ground state.", "With spin–orbit coupling a gap in r²SCAN is usually too narrow, so it needn't be nearer the real one than the gap without.", "The magnetic orders were compared without spin–orbit coupling, which is strong on Pt, and can change which is lowest.", "r²SCAN can choose the wrong magnetic order, or give one to a crystal that really has none."], "caution": "The crystal's structure or ground state is in some doubt; see the notes after the results.", "values": {"largest_longitudinal_e_C_per_m2": 0.26, "largest_longitudinal_d_pC_per_N": 5.3, "largest_shear_d_pC_per_N": 6.2, "size_of_hydrostatic_d_pC_per_N": 2.5, "largest_longitudinal_g_mV_m_per_N": 84.2, "largest_thickness_coupling_k2_percent": 1.6, "largest_shear_thickness_coupling_k2_percent": 1.4, "largest_clamped_film_e31f_C_per_m2": 0.2, "largest_harvesting_figure_GPa": 0.66, "e_C_per_m2": {"e11": 0.08, "e14": -0.05, "e15": -0.06, "e22": -0.01, "e31": 0.02, "e33": 0.26}, "d_pC_per_N": {"d11": 1.3, "d14": -1.2, "d15": -1.6, "d22": -0.1, "d31": -1.4, "d33": 5.3}, "elastic_constants_GPa": {"C11": 91.5, "C12": 30.0, "C13": 36.3, "C33": 69.4, "C44": 38.7, "C14": -2.8, "C15": 1.6}}, "structure": {"cell": {"a": 8.155, "c": 22.857}, "sites": [["Mg", "3a", 0, 0, 0.0006], ["Pt", "3a", 0, 0, 0.2002], ["Pt", "3a", 0, 0, 0.5154], ["Pt", "3a", 0, 0, 0.7141], ["S", "9b", 0.0312, 0.3636, 0.2716], ["S", "9b", 0.0318, 0.653, 0.7766], ["O", "9b", 0.0285, 0.8113, 0.056], ["O", "9b", 0.059, 0.2196, 0.9413], ["O", "9b", 0.1006, 0.2416, 0.5611], ["O", "9b", 0.1013, 0.5342, 0.9184], ["O", "9b", 0.1204, 0.433, 0.328], ["O", "9b", 0.1596, 0.7335, 0.4396], ["O", "9b", 0.1837, 0.7585, 0.8229], ["O", "9b", 0.2143, 0.7799, 0.1296]], "relaxed_in": "r²SCAN", "starting_structure": "a guess, made by putting other elements into another crystal's structure, and relaxing or resizing it with learned potentials"}, "ground_state": {"method": "r²SCAN", "program": "dft", "energy_above_hull_meV_per_atom": 16, "magnetic_order": "ferromagnetic", "kind_of_order_is_decided_in_this_method": false}, "notes_on_the_results": {"notes": ["The longitudinal e is largest in size along c, at +0.26 C/m². Of that, −0.07 comes from the electrons with the atoms held, and +0.33 from the atoms' shifts, to which the vibration at 74 cm⁻¹ (50% Pt and 43% O, by kinetic energy) gives +0.20.", "A plate's most nearly longitudinal thickness vibration has a coupling k² of up to 1.6%, with the plate's normal along c. Along it, the static permittivity with the cell held is 6.9, and the stiffness against stretching is 69 GPa. A shear thickness vibration's k² is up to 1.4%, with the normal along (x, y, z) = (0.24, 0.47, 0.85). Its motion is along (x, y, z) = (−0.44, −0.62, 0.65), with an e of 0.14 C/m² in size and a stiffness at zero field of 22.8 GPa. The static permittivity along that normal is 6.9.", "In a film that its substrate holds in the plane, the transverse coefficient e₃₁,f, which is the charge on its faces for a stretch in the plane, is up to 0.20 C/m² in size, with the film's normal along (x, y, z) = (0.10, 0.84, 0.54). With that normal, e₃₁,f is +0.20 C/m² for a stretch along (x, y, z) = (0.35, −0.53, 0.77), against +0.02 for one across that. Of the +0.20, −0.02 comes from the electrons with the atoms held, and +0.22 from the atoms' shifts. The harvesting figure e₃₁,f²/ε is up to 0.66 GPa, with the normal along (x, y, z) = (0.10, 0.84, 0.53), where the film's relative permittivity is 6.8.", "In size, the largest longitudinal d is 5.3 pC/N, along c. The largest voltage coefficient g of a plate with electrodes on its faces, which is d over the free crystal's permittivity, both along its normal, is 84.2 mV m/N, along c. The largest shear coefficient of any cut is 6.2 pC/N in size, with the field along (x, y, z) = (−0.58, 0.00, 0.81), and the shear in a plane that contains the field. The hydrostatic coefficient, which is the polarisation that an equal pressure on all sides gives, is 2.5 pC/N in size. For a field along the polar axis, in whichever sense gives the larger result, the least of the three principal strain coefficients is −1.4 pC/N.", "For comparison, the crystal was relaxed again and calculated wholly in PBEsol, with a U of 2.5 eV on Pt. Its volume there is 0.5% larger. Its gap on the k-mesh is then 1.26 eV. That gives a largest longitudinal e of 0.23 C/m² and d of 4.7 pC/N. That relaxation, and any run in PBEsol with phonons or Berry phases, count in this record's times, but not in its values.", "The remaining notes are on the crystal's structure and ground state.", "The magnetic order is undecided, since the lowest states are too close to rank with confidence. The spins lie 8.2 Å or more apart and hardly couple, so they would be paramagnetic at all but the lowest temperatures.", "Without a U, the gap in r²SCAN of a compound with moments on an open d shell can be several times too narrow."]}, "run_times": {"this_property": ["r²SCAN finite-difference Γ-point phonons with their ground state (34 atoms, 4×4×4 k-mesh, spin-polarised): 52 min on 16 vCPUs (Intel Xeon).", "r²SCAN single point with Berry-phase polarisation, 74 runs (34 atoms, spin-polarised): from 33 s (4×4×4 k-mesh) to 3.7 min (5×5×5 k-mesh) on 16 vCPUs, summing to 2.6 h.", "HSE06 single point (34 atoms, 25 k-points, spin-polarised): 1.9 min on 16 vCPUs (Intel Xeon).", "HSE06 DFPT permittivity and Born charges with their ground state (34 atoms, 25 k-points, further k-points of its own for the field's response, spin-polarised): 12 min on 32 vCPUs (Intel Xeon).", "PBEsol+U single point (34 atoms, 25 k-points, spin-polarised): 33 s on 4 vCPUs (Intel Xeon).", "PBEsol+U single point (34 atoms, 98 k-points, spin-polarised): 29 s on 16 vCPUs (Intel Xeon).", "PBEsol+U relaxation (34 atoms, 25 k-points, spin-polarised, 8 steps): 27 s on 16 vCPUs (Intel Xeon).", "PBEsol+U single point with band energies, 2 runs (34 atoms, 98 k-points, spin-polarised): 74 s (bands at 47 k-points) and 2.8 min (bands at 45 k-points) on 16 vCPUs (Intel Xeon).", "PBEsol+U DFPT Γ-point phonons, permittivity and Born charges with their ground state (34 atoms, 4×4×4 k-mesh, further k-points of its own for the field's response, spin-polarised): 16 min on 16 vCPUs (Intel Xeon).", "PBEsol+U single point with Berry-phase polarisation, 5 runs (34 atoms, 4×4×4 k-mesh, spin-polarised): 36 to 61 s each on 16 vCPUs (Intel Xeon), summing to 3.8 min.", "Together these used 69 vCPU-hours."]}}